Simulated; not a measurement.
{"formula": "BaAg2ZnF6", "space_group": "P2_1/c", "property": "orbital make-up of the electronic states", "method": {"name": "r²SCAN, with Löwdin's projections of the states", "program": "our DFT code", "known_error": "In our tests on 61 crystals, our DFT code and VASP agreed within 0.05 eV on a centre and 1 point on a share nine times in ten, but another choice of orbitals often changes a share by 10 to 60% of itself, and typically moves a centre by 0.1 eV, or by 0.3 for an early metal's d and 0.7 for a metal's p."}, "notes": ["Our DFT code projects the states on free atoms' orbitals, made orthogonal by Löwdin's method, and our own script averages over energy, so counts and shares are approximate.", "A shell's centre is the mean energy of the middle 80% of its filled states, over all its element's atoms, and its marks are the means around their 10% and 90% points. Its count includes its share of the bonds, so a formally empty shell has one too.", "What a shell has below the lowest energy that is counted, as in the 2s bands of N, O and F, is left out, so its count can be short.", "In our tests against measurement (in arXiv:1505.05245 and arXiv:2007.11150), r²SCAN put the d states of Zn and Cd 1.6 to 3.2 eV too high.", "Energies are from the valence-band top, and states are counted down to −12 eV, or −17 for Ba 5p and Zn 3d. A shell may have gaps between its marks, so its centre is a mean and needn't be a level. Weight in a distant band can pull a mark far out, and the centre too.", "The shares of the highest filled and the lowest empty state are means over any states that are degenerate with them. Those within 0.3 eV can differ, since a flatter band nearby can outweigh that state.", "The empty d shell of Ba is projected on for the shares, and not for the counts.", "The d shell of Ba is wide enough to take in part of the neighbours' states, so its weight in the filled states can be too high.", "These states are calculated without spin–orbit coupling, which would split Ba 5p.", "The remaining notes are on the crystal's structure and ground state.", "r²SCAN puts Cu's and Ag's filled d levels too high, so such a compound's gap is typically 1 to 2 eV too narrow, and can close."], "caution": "Some of these results are doubtful; see the notes after them.", "values": {"filled_shells": {"Ag 4d": {"electrons_per_atom": 9.9, "centre_eV": -0.93, "lower_mark_eV": -2.8, "upper_mark_eV": -0.3}, "Ba 5p": {"electrons_per_atom": 5.9, "centre_eV": -10.73, "lower_mark_eV": -10.8, "upper_mark_eV": -9.2}, "Zn 3d": {"electrons_per_atom": 10.0, "centre_eV": -3.77, "lower_mark_eV": -5.1, "upper_mark_eV": -1.7}, "F 2p": {"electrons_per_atom": 5.8, "centre_eV": -3.47, "lower_mark_eV": -5.0, "upper_mark_eV": -1.5}}, "shares_within_0.3_eV_of_the_valence_band_top_percent": {"Ag 4d": 73, "F 2p": 24, "Zn 3d": 1, "the rest": 1}, "shares_within_0.3_eV_of_the_conduction_band_bottom_percent": {"F 2p": 4, "Ag 4d": 1, "Ba 5d": 1, "the rest": 94}, "shares_of_the_highest_filled_state_percent": {"Ag 4d": 71, "F 2p": 28, "Zn 3d": 1, "the rest": 1}, "shares_of_the_lowest_empty_state_percent": {"F 2p": 2, "Ag 4d": 1, "Ba 5d": 1, "the rest": 96}}, "structure": {"cell": {"a": 5.842, "b": 6.276, "c": 10.289, "beta": 125.13}, "sites": [["Ag", "4e", 0.2511, 0.0465, 0.7372], ["Ba", "2a", 0, 0, 0], ["Zn", "2d", 0.5, 0, 0.5], ["F", "4e", 0.1576, 0.1099, 0.2863], ["F", "4e", 0.2487, 0.6525, 0.0383], ["F", "4e", 0.4526, 0.2345, 0.1038]], "relaxed_in": "r²SCAN", "starting_structure": "a calculated one from the Alexandria database"}, "ground_state": {"method": "r²SCAN", "program": "our DFT code", "energy_above_hull_meV_per_atom": 77, "magnetic_order": "none"}, "notes_on_the_results": {"notes": ["The highest energy at which Ba 5p holds most of the states is −10.66 eV, and the next band begins 5.05 eV above that.", "The rest of the states lies in shells that aren't named, such as most elements' outer s, or in no orbital, as between the atoms. At the conduction-band bottom it is so large that the named shells are a poor description. Most metals' empty p shells aren't projected on, so their neighbours' counts and shares take in part of that weight."]}, "run_times": {"this_property": ["Our DFT code, r²SCAN single point with density of states, 2 runs (20 atoms, 60 k-points, 630-point k-mesh for the density of states): 38 to 40 s each on 16 vCPUs (AMD EPYC).", "Of these, the runs added for the analysis of the shells (methods run: r²SCAN) used 11 vCPU-minutes.", "Of these, the runs added for the analysis of the band edges (methods run: r²SCAN) used 10 vCPU-minutes.", "A calculation may also rest on runs that weren't added for it."]}}